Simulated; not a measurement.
{"formula": "CsK2F3", "space_group": "P-3m1", "property": "effective masses", "method": {"name": "r²SCAN without spin–orbit coupling or phonons, as the bare bands' conductivity masses, averaged over each edge's carriers at 300 K", "program": "The DFT code and BoltzTraP2 26.3.1", "known_error": "We have no test on bands as narrow as its holes', whose masses depend strongly on the functional, and whose real carriers often hop as small polarons, while in our tests the electrons' masses of 12 semiconductors were 8% off HSE06's."}, "notes": ["A carrier's mass is the harmonic mean over directions.", "The distance to the next band is the least at one k-point, among the states within 0.1 eV of the edge.", "The remaining notes are on the crystal's structure and ground state.", "The gap of a halide in r²SCAN is typically 25 to 35% too narrow, by our tests."], "structure": {"cell": {"a": 3.918, "c": 9.649}, "sites": [["Cs", "1a", 0, 0, 0], ["K", "2d", "1/3", "2/3", 0.3477], ["F", "1b", 0, 0, 0.5], ["F", "2d", "1/3", "2/3", 0.8048]], "relaxed_in": "r²SCAN", "starting_structure": "a calculated one from the Open Quantum Materials Database"}, "values": {"electron_mass_mₑ": 0.51, "electron_masses_by_direction_mₑ": {"in the ab plane": 0.46, "along c": 0.65}, "electron_density_of_states_mass_mₑ": 0.52, "effective_density_of_conduction_states_at_300_K_per_cm3": 9.5e+18, "conduction_bottom_at": "Γ", "distance_to_the_next_conduction_band_eV": 0.8, "hole_mass_mₑ": 15, "hole_masses_by_direction_mₑ": {"in the ab plane": 16, "along c": 13}, "hole_density_of_states_mass_mₑ": 27, "effective_density_of_valence_states_at_300_K_per_cm3": 3.5e+21, "valence_top_at": "M", "distance_to_the_next_valence_band_eV": 0.0}, "ground_state": {"method": "r²SCAN", "program": "dft", "energy_above_hull_meV_per_atom": 20, "magnetic_order": "none"}, "run_times": {"this_property": ["r²SCAN single point with band energies, 3 runs (6 atoms, 72 k-points): from 9 s (bands at 186 k-points) to 17 s (bands at 251 k-points) on 4 vCPUs (Intel Xeon), summing to 38 s.", "r²SCAN single point with band energies, 2 runs (6 atoms, 72 k-points, bands at 320 k-points): 7 to 8 s each on 16 vCPUs (Intel Xeon).", "BoltzTraP2, band interpolation and Boltzmann transport (6 atoms, 9 bands, 465 irreducible k-points): 11 s on 4 vCPUs (Intel Xeon).", "Together these used 7.3 vCPU-minutes."]}}